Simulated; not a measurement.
{"property": "capture of carriers at a defect's level", "host": "β-Si₃N₄", "formula": "Si3N4", "space_group": "P6_3/m", "defect": "Cd on a site of Si", "symbol": "Cd_Si", "level": "(0/-1)", "series": ["Capture at the levels of Cd_Si in β-Si₃N₄", "Capture at the (0/-1) level of Cd_Si in β-Si₃N₄, alone and with a neighbouring defect", "Capture at the (0/-1) level of defects on a site of Si in β-Si₃N₄", "Capture at the (0/-1) level of Cd on a cation's site, in several hosts"], "method": "Every value is calculated by DFT, and not measured, in our plane-wave PAW DFT code. Each is under its method's name: the screened hybrid HSE06; DD-r²SCAN, which is r²SCAN with a share of 1/ε∞ = 0.248 of unscreened exact exchange; the middle-range hybrid HISS; or plain r²SCAN, whose gap is too narrow. The cell has 168 sites, on r²SCAN's lattice, with one mean-value k-point and smooth cutoffs centred on 480 eV (HSE06 and HISS) and 510 eV (DD-r²SCAN and r²SCAN). Each charge's start came from a search of many sites, shapes and spins in r²SCAN and HSE06. HSE06 relaxed those starts. To find two states that a downhill path joins, one charge's structure is then given the other charge and relaxed. Each method relaxed both states at those spins, and followed each along the line through the minima, with closed shells kept unpolarised. Lower electronic states were searched for at both minima's structures, and not at the other points. The points take a looser SCF tolerance than the default, which moved a test's energy by under 0.2 meV. Where the carrier leaves its orbital on the defect, the difference of the two curves is extended as a straight line. Levels have Kumagai and Oba's correction (Phys. Rev. B 89, 195205), and count from that method's own band edges. The ions beyond the cell are added, as a second vibration that a point charge displaces, to the relaxation energies, Huang–Rhys factors, light, barriers and cross-sections. Cross-sections follow Alkauskas, Yan and Van de Walle (Phys. Rev. B 90, 075202), on each method's anharmonic curves. All take HSE06's electron–phonon coupling with the bands within 26 meV of the edge, uncorrected for the cell's charge, and a point charge's Sommerfeld factor at HSE06's harmonic mean mass. That analysis is by our own code. There is no spin–orbit coupling, dispersion term, vibrational entropy or narrowing of the gap by vibrations.", "lab_check": {"result": "This kind missed most of the marks that were set before it was compared with measurements. Only its levels passed. The figures are HSE06's, mostly for Si, Ge and GaN, and no gate oxide or silicon nitride was checked.", "levels": "Passed in HSE06 and DD-r²SCAN, and missed in the other two. 55 of 57 were found, and missed by 0.13 eV on average (10% of the gap), and by up to 0.67. DD-r²SCAN's missed by 0.13, HISS's by 0.18 and r²SCAN's by 0.28. Differences within a host missed by 0.14 eV, which is 90% of their mean size, though those over 0.2 eV had the right sign in 93% of pairs. The only three in oxides (Ga₂O₃ and ZnO) were all about 0.4 eV too shallow (34 to 71% of their depth). HSE06's gaps of GaN and AlN are 8% too narrow, and the other hybrids' 5 to 16% too wide. Oxides' gaps may be further off.", "relaxation_energies": "Missed. 20 were too large by 0.17 eV on average (53% of the measured mean), as an offset and not a factor, and the other hybrids' were larger still. In GaN about 0.07 eV of that comes from how the measured ones are defined. Changes within a host were good to 28%, and those over 0.1 eV had the right sign in 96% of pairs. Ten phonon energies were 37% too low, largely as they leave out the ions beyond the cell.", "light": "Missed. All 16 energies were too low, by 0.45 eV on average (17%; DD-r²SCAN's missed by 12% and HISS's by 11%) and by up to 1.3 in ZnO, though changes over 0.2 eV within a host all had the right sign. Ten widths in GaN were within 11% on average, but their order was unreliable.", "cross_sections": "Missed badly. 30 of 44 got a value. The 16 that release under three times their relaxation energy were off by a median factor of 10, and by up to 10⁵. The other 14 were off by a median factor of about 6,000, and by up to 10¹⁰ or more, nearly all too low, as were all 7 at attractive centres.", "barriers": "Missed. The cross-sections' own had a value for only 11, which missed by 0.02 eV on average, or as much as their size. Of the 16 classical barriers on the curves, 8 were under 0.1 eV, and the rest were 0.12 to 2.3 eV. So a high barrier or a small cross-section here doesn't show that the real capture is slow."}, "known_error": "A random sample, of 69 levels of 25 defects, was repeated in HSE06 in a cell about twice as large, at one k-point. In gaps over 2 eV the levels moved by 0.3% of the gap on average, the relaxation energies by 1.5% of their mean and the barriers by 5% of theirs. In narrower gaps those were 1.3%, 7% and 27%, the last mostly in a few cases. Cross-sections typically moved under twofold, but at worst by over 10⁵ (in Ge). By the later, fuller set of those repeats, about one in nine distances between the minima, and one in seven Huang–Rhys factors, moved by 10% or more. Searching 26 crossings in all coordinates changed their barriers by about 20% of their mean, and lowered 5 by over 0.1 eV. In a small cell, VASP's HSE06 repeated 172 sums of the two relaxation energies to 0.3% of their mean in the wider gaps, and to 0.5% in the narrower. In one more it ended in another electronic state, and was 55% higher. A barrier that rests on an extended curve is rough. Searching 47 defects again, with three times the random moves, found a state that was over 0.1 eV lower at 5 of their 154 stable charges (3%), all in oxides.", "definitions": "Q is the mass-weighted distance along the straight line from the higher charge's minimum (x = 0) to the lower's (x = 1). A charge's relaxation energy is its energy at the other's structure above its own minimum. Its phonon energy is from the cell's curvature along Q about that minimum, and its Huang–Rhys factor counts the phonons in its relaxation. A barrier on the curves is the least classical energy at which the two states meet, with the carrier at its band's edge. Tunnelling or a crossing off the line can make a real activation energy far lower, and a repulsive centre's field adds to it. Marcus's is (released − λ)²/4λ, for the mean relaxation energy λ, where the two are within twofold. A capture is inverted if it releases more than the final charge's relaxation energy. Light's energies are vertical ones, between the level and that band's edge. They're given where they lie in the gap and both charges keep the carrier on the defect, and don't show that it glows. A width is at half height, for a Gaussian. It takes one vibration along the line for all those in the cell, and so is narrower than they would give wherever soft and stiff ones both take part. A cross-section is for direct capture by many phonons alone, into one final structure, and is the coefficient over √(3kT/m), with the density-of-states mass. It leaves out capture through excited or hydrogen-like states, other vibrations, Auger capture and light, so a real one can be far larger. The carrier is taken to be in its band, though many oxides trap holes by themselves. A host's atom between the sites, with an empty site beside it, has sometimes just swung aside by about 1 Å, with its bonds whole. A small v is a vacancy.", "notes_with_values_in_HSE06_unless_they_name_another_method": ["Some of these results are doubtful; see the notes after them."], "band_gap_eV": {"HSE06": 5.77, "DD-r²SCAN": 6.95, "HISS": 6.62, "r²SCAN": 4.99}, "level_above_valence_band_eV": {"HSE06": 0.7, "DD-r²SCAN": 1.26, "HISS": 1.12, "r²SCAN": 0.35}, "distance_between_the_minima_u½Å": {"HSE06": 1.38, "DD-r²SCAN": 1.46, "HISS": 1.49, "r²SCAN": 0.63}, "longest_move_of_an_atom_Å": {"HSE06": 0.11, "DD-r²SCAN": 0.1, "HISS": 0.1, "r²SCAN": 0.06}, "part_of_each_relaxation_energy_from_ions_beyond_the_cell_eV": 0.21, "states": [{"charge": 0, "net_spin_μB": 2, "structure_in_HSE06": "One Cd lies on a 4-fold site of Si, with 4 N at 2.03 to 2.13 Å.", "relaxation_is_a_rough_one_from_an_extended_curve_in": "HSE06 and r²SCAN", "relaxation_energy_eV": {"HSE06": 0.53, "DD-r²SCAN": 0.69, "HISS": 0.79, "r²SCAN": 0.3}, "phonon_energy_meV": {"HSE06": 41, "DD-r²SCAN": 46, "HISS": 48, "r²SCAN": 44}, "Huang_Rhys_factor": {"HSE06": 9.6, "DD-r²SCAN": 12.0, "HISS": 14.0, "r²SCAN": 3.7}}, {"charge": -1, "net_spin_μB": 1, "structure_in_HSE06": "One Cd lies on a 4-fold site of Si, with 4 N at 2.05 to 2.15 Å.", "relaxation_energy_eV": {"HSE06": 0.73, "DD-r²SCAN": 0.86, "HISS": 0.92, "r²SCAN": 0.37}, "phonon_energy_meV": {"HSE06": 49, "DD-r²SCAN": 52, "HISS": 53, "r²SCAN": 59}, "Huang_Rhys_factor": {"HSE06": 12.0, "DD-r²SCAN": 14.0, "HISS": 15.0, "r²SCAN": 4.4}}], "electron_capture": {"reaction": "Cd_Si(0) + e⁻ → Cd_Si(-1)", "centre": "neutral", "energy_released_eV": {"HSE06": 5.07, "DD-r²SCAN": 5.7, "HISS": 5.5, "r²SCAN": 4.64}, "barrier_rests_on_an_extended_curve_in": "HSE06, DD-r²SCAN, HISS and r²SCAN", "barrier_on_the_curves_eV": {"HSE06": "over 2.5", "DD-r²SCAN": "over 2.5", "HISS": "over 2.5", "r²SCAN": "over 2.5"}, "Marcus's_barrier_eV": {"HSE06": "over 2.5", "DD-r²SCAN": "over 2.5", "HISS": "over 2.5", "r²SCAN": "over 2.5"}, "emitted_light_eV": {"HSE06": 4.34, "DD-r²SCAN": 4.84, "HISS": 4.58, "r²SCAN": 4.27}, "its_width_at_0_K_eV": {"HSE06": 0.55, "DD-r²SCAN": 0.58, "HISS": 0.6, "r²SCAN": 0.47}, "absorbed_light_that_frees_the_carrier_eV": {"DD-r²SCAN": 6.38, "HISS": 6.29}, "doubts_on_the_cross_section": "In HSE06 the capture releases over three times its relaxation energy, where one vibration gives far too little, and other routes usually take over.", "direct_multiphonon_cross_section_at_300_K_cm²": {"HSE06": "under 1e-24", "DD-r²SCAN": "under 1e-24", "HISS": "under 1e-24", "r²SCAN": "under 1e-24"}, "in_HSE06": {"coupling_eV_per_u½Å": 0.0074, "coupling_taken_at": "Cd_Si(0)", "Sommerfeld_factor_at_300_K": 1.0}}, "hole_capture": {"reaction": "Cd_Si(-1) + h⁺ → Cd_Si(0)", "centre": "attractive", "energy_released_eV": {"HSE06": 0.7, "DD-r²SCAN": 1.26, "HISS": 1.12, "r²SCAN": 0.35}, "barrier_rests_on_an_extended_curve_in": "HSE06, DD-r²SCAN, HISS and r²SCAN", "barrier_on_the_curves_eV": {"HSE06": 0.02, "HISS": 0.05, "r²SCAN": 0.0}, "Marcus's_barrier_eV": {"HSE06": 0.0, "DD-r²SCAN": 0.08, "HISS": 0.02, "r²SCAN": 0.0}, "emitted_light_eV": {"DD-r²SCAN": 0.57, "HISS": 0.34}, "absorbed_light_that_frees_the_carrier_eV": {"HSE06": 1.43, "DD-r²SCAN": 2.11, "HISS": 2.04, "r²SCAN": 0.72}, "doubts_on_the_cross_section": "A value over 4.2e-14 cm² passes what s-wave scattering allows at 300 K, so it only shows that the capture is very fast.", "direct_multiphonon_cross_section_at_300_K_cm²": {"HSE06": 1.4e-12, "DD-r²SCAN": 1.3e-13, "HISS": 8.2e-13, "r²SCAN": 4.8e-13}, "its_range_among_the_hybrids_in_decades": 1.0, "in_HSE06": {"coupling_eV_per_u½Å": 0.13, "coupling_taken_at": "Cd_Si(0)", "Sommerfeld_factor_at_300_K": 21.0, "coefficient_at_300_K_cm³_per_s": 1.6e-05, "cross_section_cm²": {"150 K": 2.8e-12, "450 K": 9.7e-13}, "its_activation_energy_near_300_K_eV": -0.02}}, "agreement_between_methods": {"the_level_lies": {"in the gap's lower half": "HSE06, DD-r²SCAN, HISS and r²SCAN"}, "the_lower_barrier_on_the_curves_is": {"the hole's": "HSE06, DD-r²SCAN, HISS and r²SCAN"}, "the_electron's_capture_is": {"inverted": "HSE06, DD-r²SCAN, HISS and r²SCAN"}, "the_hole's_capture_is": {"inverted": "HSE06, DD-r²SCAN, HISS and r²SCAN"}, "range_of_λ_among_the_hybrids_as_percent_of_its_mean": 30}, "atoms_in_HSE06": {"orbital_that_takes_the_carrier": "By Löwdin's projections at x = 0.5 and one k-point, which can make like atoms differ, it has 50% on N4 (mostly p), 6% on N1 (mostly p), 6% on N2 (mostly p), 6% on N7 (mostly p) and 6% on N8 (mostly p), and 9% on the half of the atoms that is furthest from the defect.", "bonds_and_near_distances_that_change_most_Å_from_0_to_-1": ["N4–Cd1 2.133 → 2.063", "Si1–N4 1.711 → 1.644", "Si2–N4 1.712 → 1.645", "N3–Cd1 2.101 → 2.147", "N6–Si2 1.733 → 1.763", "Si1–N5 1.733 → 1.763"], "columns": "atom | place at x = 0, in Å from the defect's middle | move to x = 1, in Å | moments at x = 0 and 1, in μB | Bader charges likewise", "nearest_atoms": ["Cd1 | 0.00 0.00 0.00 | -0.08 0.03 0.00 | 0.07 0.02 | 1.13 1.11", "N1 | -0.11 1.01 1.75 | 0.11 0.03 0.02 | 0.04 0.01 | -2.19 -2.22", "N2 | -0.11 1.01 -1.75 | 0.11 0.03 -0.02 | 0.04 0.01 | -2.19 -2.22", "N3 | 1.60 -1.36 0.00 | -0.03 0.02 0.00 | 0.63 0.64 | -1.68 -1.68", "N4 | -1.62 -1.39 0.00 | 0.01 0.04 0.00 | 0.57 0.00 | -1.75 -2.25", "Si1 | -2.32 -1.69 -1.53 | 0.03 0.01 0.07 | 0.03 0.00 | 3.20 3.20", "Si2 | -2.32 -1.69 1.53 | 0.03 0.01 -0.07 | 0.03 0.00 | 3.20 3.20", "N5 | -1.45 -1.17 -2.93 | 0.00 0.01 0.02 | 0.00 0.00 | -2.39 -2.39", "N6 | -1.45 -1.17 2.94 | 0.00 0.01 -0.02 | 0.00 0.00 | -2.39 -2.39", "N7 | -2.48 -3.40 1.50 | -0.01 -0.01 0.02 | 0.05 0.00 | -2.36 -2.40", "N8 | -2.48 -3.40 -1.50 | -0.01 -0.01 -0.02 | 0.05 0.00 | -2.36 -2.40"]}, "curves_in_HSE06": {"columns": "x | Q in u½Å | the cell's energy in eV above its own minimum, of Cd_Si(0) | of Cd_Si(-1). Brackets mark a point that the curve leaves out, as one charge's electrons are changing their state there or before it, and a dash one that wasn't obtained.", "points": ["-2.52 | -3.47 | 2.598 | –", "-1.85 | -2.55 | 1.399 | –", "-1.22 | -1.68 | 0.605 | –", "-0.62 | -0.85 | 0.153 | (1.114)", "0.00 | 0.00 | 0.000 | 0.523", "0.25 | 0.34 | 0.023 | 0.297", "0.50 | 0.69 | 0.088 | 0.134", "0.75 | 1.03 | 0.186 | 0.034", "1.00 | 1.38 | (0.299) | 0.000", "1.51 | 2.08 | (0.575) | 0.146", "2.03 | 2.79 | (1.067) | 0.610", "2.55 | 3.51 | – | 1.410", "3.08 | 4.24 | – | 2.611"]}, "host_crystal": {"primitive_cell_Å": ["0.0000 0.0000 -2.9061", "3.8027 -6.5865 0.0000", "-7.6055 0.0000 0.0000"], "supercell_matrix": [[0, 2, 1], [0, 1, -1], [-4, -1, 0]], "nearest_image_Å": 13.2, "means_over_directions_in_r²SCAN": {"optical_permittivity": 4.02, "static_permittivity": 7.75, "mean_longitudinal_optical_phonon_meV": 130}, "masses_of_one_band_and_valley_in_HSE06": {"electron": {"density_of_states": 0.71, "harmonic_mean": 0.47}, "hole": {"density_of_states": 1.0, "harmonic_mean": 0.96}}}, "notes_on_the_results": {"notes_with_values_in_HSE06_unless_they_name_another_method": ["In the search for starts Cd_Si(0) had another spin within 0.1 eV, so its spin is undecided."]}, "run_times": ["HSE06 relaxation and search for lower electronic states in our DFT code, 3 runs (168 atoms): 18 to 27 s each on one H200.", "HSE06 in our DFT code: both charges' relaxations, the points of both curves, and the searches for lower electronic states (168 atoms): 151 s on one H200.", "HSE06 relaxation of the perfect supercell, and band edges in the primitive cell, in our DFT code (168 atoms): 27 s on one H200.", "HSE06 electron–phonon couplings with the band edges in our DFT code (168 atoms): 127 s on one H200.", "DD-r²SCAN in our DFT code: both charges' relaxations, the points of both curves, and the searches for lower electronic states (168 atoms): 193 s on one H200.", "DD-r²SCAN relaxation of the perfect supercell, and band edges in the primitive cell, in our DFT code (168 atoms): 17 s on one H200.", "HISS in our DFT code: both charges' relaxations, the points of both curves, and the searches for lower electronic states (168 atoms): 259 s on one H200.", "HISS relaxation of the perfect supercell, and band edges in the primitive cell, in our DFT code (168 atoms): 37 s on one H200.", "r²SCAN in our DFT code: both charges' relaxations, the points of both curves, and the searches for lower electronic states (168 atoms): 570 s on 32 vCPUs (Intel Xeon).", "r²SCAN relaxation of the perfect supercell, and band edges in the primitive cell, in our DFT code (168 atoms): 12 s on 32 vCPUs (AMD EPYC)."]}